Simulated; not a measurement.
{"material": "Cd(0001) on GaN(10−10) (wurtzite structure)", "family": "metal films on covalent crystals", "design": {"metal": "Cd(0001)", "substrate": "GaN(10-10)"}, "interface": "Cd(0001) on GaN(10−10) (wurtzite structure)", "metal_structure": "hcp", "model": "A clean film on a clean face, at 0 K. It is strained to a common cell with at least six of its atoms to a layer, and never to a smaller one or a multiple of that, even where the two lattices match, so it usually meets the face at many different sites. The work of adhesion is the work to part them, or twice the metal's surface energy if that is less. The contact angle follows from it by the Young–Dupré equation.", "method": "r²SCAN+rVV10 with PAW at 450 eV, in the DFT code. The learned potential PET-MAD searched for the face's reconstruction and the film's placing, and DFT relaxed the lowest that it found, with the ceramic's lower half held and the film's outer layers rigid. There is no dipole correction. Each material's crystal and surface energy, and an insulator's band edges, were calculated once beforehand, and aren't among this design's timed runs.", "check_against_measurements": {"summary": "This method failed its check. The work of adhesion was compared with published wetting, mostly read at second hand. Nearly all is of liquid drops, whose works were divided by 0.78, the median ratio of the liquids' measured tensions to the calculated surface energies. On 27 pairs, changes were 0.65 J/m² off, where 0.45 was allowed and predicting none gives 0.61, and the values were 0.7 J/m² too high on average, perhaps because the measured faces were oxidised. Changes of metal on one crystal were 0.44 off, against 0.70, and changes of crystal 0.92, against 0.36. The angle was not scored, and the height and the barrier are unchecked. Only six of the listed crystals were compared, and no film of Sb, Bi or a compound.", "properties": {}}, "caution": "Some of these results are doubtful; see the notes after them.", "work_of_adhesion_J_per_m2": 0.92, "work_to_part_J_per_m2": 1.07, "work_to_part_before_sides_relax_J_per_m2": 1.83, "work_to_part_by_PET_MAD_J_per_m2": 0.8, "given_back_as_sides_relax_J_per_m2": {"film": 0.41, "ceramic": 0.35}, "contact_angle_degrees": 0, "metal_surface_energy_J_per_m2": 0.46, "ceramic_surface_energy_mean_of_both_faces_J_per_m2": 2.07, "first_layer_above_highest_ceramic_atom_angstrom": 2.48, "first_layer_to_nearest_ceramic_atom": {"Cd–Ga": {"least_angstrom": 2.95, "mean_angstrom": 3.24, "film_atoms": 13, "film_atoms_near_the_least": 10, "near_means_within_angstrom": 0.35}, "Cd–N": {"least_angstrom": 2.24, "mean_angstrom": 3.04, "film_atoms": 13, "film_atoms_near_the_least": 6, "near_means_within_angstrom": 0.35}}, "in_the_top_angstrom_of_a_cell_of_the_bare_face": "2 N and 2 Ga", "area_angstrom2": 98.6, "film_principal_strains": [0.0279, -0.0335], "angle_as_laid_between_film_shortest_in_plane_bond_and_face_shortest_repeat_degrees": 15.2, "k_mesh": [3, 3, 1], "electron_barrier_with_HSE06_edges_eV": 1.22, "ceramic_HSE06_gap_on_its_mesh_eV": 3.25, "barrier_range_over_the_middle_atoms_eV": 0.37, "barrier_definition": "The bulk's HSE06 conduction edge, lined up on the electrostatic potential at the slab's middle atoms, less the slab's r²SCAN+rVV10 Fermi level. The range is the span of those atoms' line-ups. That span is between single sites of a thin, relaxed slab, and isn't the mean's error. In 173 test designs the innermost atoms alone moved the mean by at most about 0.25 eV.", "bulk_HSE06_and_r2SCAN_edges_seconds_on_16_CPUs": 12, "structure_relaxed_by_PET_MAD": {"cell_angstrom": [[0.0, 10.345, 0.0], [-9.529, -5.173, 0.0], [0.0, 0.0, 28.765]], "elements": ["Ga", "Ga", "Ga", "Ga", "Ga", "Ga", "N", "N", "N", "N", "N", "N", "Ga", "Ga", "Ga", "Ga", "Ga", "Ga", "N", "N", "N", "N", "N", "N", "Ga", "Ga", "Ga", "Ga", "Ga", "Ga", "N", "N", "N", "N", "N", "N", "Ga", "Ga", "Ga", "Ga", "Ga", "Ga", "N", "N", "N", "N", "N", "N", "Ga", "Ga", "Ga", "Ga", "Ga", "Ga", "N", "N", "N", "N", "N", "N", "Ga", "Ga", "Ga", "Ga", "Ga", "Ga", "N", "N", "N", "N", "N", "N", "Cd", "Cd", "Cd", "Cd", "Cd", "Cd", "Cd", "Cd", "Cd", "Cd", "Cd", "Cd", "Cd", "Cd", "Cd", "Cd", "Cd", "Cd", "Cd", "Cd", "Cd", "Cd", "Cd", "Cd", "Cd", "Cd", "Cd", "Cd", "Cd", "Cd", "Cd", "Cd", "Cd", "Cd", "Cd", "Cd", "Cd", "Cd", "Cd", "Cd", "Cd", "Cd", "Cd", "Cd", "Cd", "Cd", "Cd", "Cd", "Cd", "Cd", "Cd", "Cd"], "positions_angstrom": [[-6.354, 0.158, 5.717], [-6.354, 5.331, 5.717], [-3.177, 0.158, 5.717], [-3.177, 5.331, 5.717], [-0.001, 0.158, 5.717], [-0.001, 5.331, 5.717], [-6.354, 1.953, 5.5], [-6.354, -3.22, 5.5], [-3.178, 1.953, 5.5], [-3.178, 7.125, 5.5], [-0.002, 1.953, 5.5], [-0.002, 7.125, 5.5], [-4.766, 2.57, 6.298], [-4.766, 7.743, 6.298], [-1.59, 2.57, 6.298], [-1.59, 7.743, 6.298], [-7.942, -2.602, 6.298], [-7.942, 2.57, 6.298], [-4.765, 4.512, 6.34], [-4.765, -0.661, 6.34], [-1.589, 4.512, 6.34], [-1.589, -0.661, 6.34], [-7.942, -0.661, 6.34], [-7.942, 4.512, 6.34], [-4.764, 0.008, 8.232], [-4.764, 5.181, 8.232], [-1.588, 0.008, 8.232], [-1.588, 5.181, 8.232], [-7.941, 5.181, 8.232], [-7.941, 0.008, 8.232], [-4.764, 1.957, 8.232], [-4.764, 7.13, 8.232], [-1.588, 1.957, 8.232], [-1.588, 7.13, 8.232], [-7.941, -3.215, 8.232], [-7.941, 1.957, 8.232], [-6.351, 2.591, 9.109], [-6.355, -2.592, 9.116], [-3.174, 2.583, 9.114], [-3.177, 7.761, 9.108], [0.001, 2.584, 9.12], [0.001, 7.763, 9.11], [-6.354, 4.54, 9.121], [-6.351, -0.643, 9.106], [-3.179, 4.533, 9.109], [-3.176, -0.636, 9.117], [-0.0, 4.535, 9.116], [0.001, 9.713, 9.126], [-6.343, -0.007, 10.954], [-6.356, 5.168, 10.987], [-3.171, -0.002, 10.98], [-3.189, 5.162, 10.964], [0.003, 10.347, 10.998], [-0.003, 5.164, 10.979], [-6.349, 1.94, 10.988], [-6.359, -3.232, 11.007], [-3.171, 1.94, 11.004], [-3.18, 7.11, 11.0], [0.007, 1.946, 11.01], [0.0, 7.11, 10.995], [-4.761, 2.63, 11.841], [-4.769, -2.539, 11.838], [-1.583, 2.625, 11.872], [-1.586, 7.806, 11.819], [-7.939, -2.538, 11.892], [-7.938, 2.62, 11.845], [-4.769, 4.526, 11.845], [-4.764, -0.645, 11.83], [-1.598, 4.528, 11.816], [-1.588, -0.649, 11.835], [-7.932, -0.634, 11.824], [-7.939, 4.518, 11.854], [-14.361, -0.009, 14.068], [-12.88, 2.428, 14.709], [-16.055, 2.501, 14.634], [-7.872, 4.921, 14.08], [-11.19, 4.923, 14.093], [-14.217, 5.12, 14.036], [-7.698, 10.62, 13.86], [-9.504, 7.329, 14.538], [-12.503, 7.533, 14.625], [-15.578, 7.634, 14.66], [-9.448, 9.886, 15.853], [-11.428, -0.024, 13.952], [-9.711, 2.368, 14.682], [-13.865, 1.163, 17.586], [-11.61, 3.152, 17.517], [-14.517, 3.979, 16.829], [-15.991, -0.818, 16.851], [-9.429, 5.021, 16.739], [-12.334, 5.913, 17.553], [-15.21, 6.776, 17.672], [-7.203, 6.978, 17.711], [-10.078, 7.75, 17.748], [-13.049, 8.737, 17.315], [-7.623, 9.834, 17.964], [-11.034, 10.706, 18.0], [-8.64, 2.28, 17.586], [-15.499, 0.694, 20.48], [-13.3, 2.683, 20.48], [-16.232, 3.479, 20.48], [-8.169, 3.877, 20.48], [-11.101, 4.673, 20.48], [-14.033, 5.469, 20.48], [-7.436, 11.437, 20.48], [-8.902, 6.662, 20.48], [-11.834, 7.458, 20.48], [-14.766, 8.254, 20.48], [-9.635, 9.448, 20.48], [-12.567, -0.102, 20.48], [-10.368, 1.888, 20.48], [-13.788, 1.092, 23.265], [-11.59, 3.081, 23.265], [-14.522, 3.877, 23.265], [-15.987, -0.898, 23.265], [-9.391, 5.071, 23.265], [-12.322, 5.867, 23.265], [-15.254, 6.662, 23.265], [-7.192, 7.06, 23.265], [-10.124, 7.856, 23.265], [-13.056, 8.652, 23.265], [-7.925, 9.846, 23.265], [-10.857, 10.641, 23.265], [-8.658, 2.286, 23.265]]}, "structure_relaxed_by_DFT": {"cell_angstrom": [[0.0, 10.345, 0.0], [-9.529, -5.173, 0.0], [0.0, 0.0, 28.765]], "elements": ["Ga", "Ga", "Ga", "Ga", "Ga", "Ga", "N", "N", "N", "N", "N", "N", "Ga", "Ga", "Ga", "Ga", "Ga", "Ga", "N", "N", "N", "N", "N", "N", "Ga", "Ga", "Ga", "Ga", "Ga", "Ga", "N", "N", "N", "N", "N", "N", "Ga", "Ga", "Ga", "Ga", "Ga", "Ga", "N", "N", "N", "N", "N", "N", "Ga", "Ga", "Ga", "Ga", "Ga", "Ga", "N", "N", "N", "N", "N", "N", "Ga", "Ga", "Ga", "Ga", "Ga", "Ga", "N", "N", "N", "N", "N", "N", "Cd", "Cd", "Cd", "Cd", "Cd", "Cd", "Cd", "Cd", "Cd", "Cd", "Cd", "Cd", "Cd", "Cd", "Cd", "Cd", "Cd", "Cd", "Cd", "Cd", "Cd", "Cd", "Cd", "Cd", "Cd", "Cd", "Cd", "Cd", "Cd", "Cd", "Cd", "Cd", "Cd", "Cd", "Cd", "Cd", "Cd", "Cd", "Cd", "Cd", "Cd", "Cd", "Cd", "Cd", "Cd", "Cd", "Cd", "Cd", "Cd", "Cd", "Cd", "Cd"], "positions_angstrom": [[-6.354, 0.158, 5.717], [-6.354, 5.331, 5.717], [-3.177, 0.158, 5.717], [-3.177, 5.331, 5.717], [-0.001, 0.158, 5.717], [-0.001, 5.331, 5.717], [-6.354, 1.953, 5.5], [-6.354, -3.22, 5.5], [-3.178, 1.953, 5.5], [-3.178, 7.125, 5.5], [-0.002, 1.953, 5.5], [-0.002, 7.125, 5.5], [-4.766, 2.57, 6.298], [-4.766, 7.743, 6.298], [-1.59, 2.57, 6.298], [-1.59, 7.743, 6.298], [-7.942, -2.602, 6.298], [-7.942, 2.57, 6.298], [-4.765, 4.512, 6.34], [-4.765, -0.661, 6.34], [-1.589, 4.512, 6.34], [-1.589, -0.661, 6.34], [-7.942, -0.661, 6.34], [-7.942, 4.512, 6.34], [-4.764, 0.008, 8.232], [-4.764, 5.181, 8.232], [-1.588, 0.008, 8.232], [-1.588, 5.181, 8.232], [-7.941, 5.181, 8.232], [-7.941, 0.008, 8.232], [-4.764, 1.957, 8.232], [-4.764, 7.13, 8.232], [-1.588, 1.957, 8.232], [-1.588, 7.13, 8.232], [-7.941, -3.215, 8.232], [-7.941, 1.957, 8.232], [-6.354, 2.586, 9.12], [-6.356, -2.596, 9.123], [-3.174, 2.579, 9.122], [-3.176, 7.758, 9.116], [0.001, 2.581, 9.127], [0.002, 7.759, 9.119], [-6.354, 4.535, 9.104], [-6.35, -0.646, 9.092], [-3.179, 4.528, 9.091], [-3.176, -0.639, 9.103], [0.0, 4.531, 9.1], [0.002, 9.709, 9.11], [-6.339, -0.015, 10.949], [-6.36, 5.158, 10.979], [-3.17, -0.011, 10.978], [-3.186, 5.154, 10.953], [0.008, 10.337, 10.991], [-0.002, 5.16, 10.972], [-6.352, 1.934, 10.986], [-6.36, -3.238, 11.0], [-3.169, 1.935, 10.999], [-3.176, 7.103, 10.992], [0.01, 1.939, 10.997], [0.0, 7.103, 10.981], [-4.764, 2.629, 11.836], [-4.765, -2.552, 11.842], [-1.576, 2.617, 11.891], [-1.581, 7.798, 11.835], [-7.94, -2.546, 11.906], [-7.948, 2.602, 11.895], [-4.768, 4.524, 11.813], [-4.76, -0.656, 11.815], [-1.597, 4.521, 11.789], [-1.584, -0.656, 11.814], [-7.93, -0.643, 11.8], [-7.937, 4.507, 11.835], [-14.372, -0.009, 14.032], [-12.899, 2.435, 14.66], [-16.037, 2.605, 14.554], [-7.86, 4.927, 14.055], [-11.183, 4.924, 14.062], [-14.208, 5.098, 14.036], [-7.658, 10.683, 13.8], [-9.474, 7.376, 14.44], [-12.463, 7.545, 14.5], [-15.503, 7.662, 14.581], [-9.429, 9.925, 15.762], [-11.46, -0.021, 13.919], [-9.732, 2.351, 14.589], [-13.877, 1.143, 17.491], [-11.614, 3.151, 17.506], [-14.51, 3.958, 16.826], [-16.017, -0.856, 16.783], [-9.456, 5.01, 16.603], [-12.328, 5.919, 17.384], [-15.198, 6.756, 17.607], [-7.231, 6.948, 17.631], [-10.095, 7.775, 17.608], [-13.058, 8.742, 17.14], [-7.644, 9.813, 17.852], [-11.043, 10.687, 17.882], [-8.665, 2.272, 17.539], [-15.511, 0.7, 20.336], [-13.312, 2.689, 20.336], [-16.244, 3.485, 20.336], [-8.181, 3.883, 20.336], [-11.113, 4.679, 20.336], [-14.045, 5.475, 20.336], [-7.448, 11.443, 20.336], [-8.914, 6.668, 20.336], [-11.846, 7.464, 20.336], [-14.778, 8.26, 20.336], [-9.647, 9.454, 20.336], [-12.579, -0.096, 20.336], [-10.38, 1.894, 20.336], [-13.8, 1.098, 23.121], [-11.602, 3.087, 23.121], [-14.534, 3.883, 23.121], [-15.999, -0.892, 23.121], [-9.403, 5.077, 23.121], [-12.334, 5.872, 23.121], [-15.266, 6.668, 23.121], [-7.204, 7.066, 23.121], [-10.136, 7.862, 23.121], [-13.068, 8.658, 23.121], [-7.937, 9.852, 23.121], [-10.869, 10.647, 23.121], [-8.67, 2.291, 23.121]]}, "work_of_adhesion_is_capped": "The calculated work to part is larger than the metal's own work of cohesion, so the work of adhesion is the latter. The work to part is the interface's, and a margin of under about 0.1 J/m² doesn't settle which would break first.", "notes_on_the_results": {"warnings": ["The first layer's atoms have moved sideways against one another by 0.8 Å in rms, so that layer has turned or rearranged under the rest of the film, and the results are for that structure. In PET-MAD this placing takes 0.80 J/m² to part, against a median of 0.78 for all 16."]}, "run_times": ["search of a film's placings with PET-MAD (124 atoms): 78 s on 16 vCPUs (Intel Xeon).", "r²SCAN+rVV10 relaxation of a slab, 6 runs (52 to 124 atoms): 78 to 1,341 s each on 16 vCPUs (Intel Xeon).", "r²SCAN+rVV10 levels of a slab (124 atoms): 116 s on 16 vCPUs (AMD EPYC)."]}